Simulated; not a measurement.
{"subject": "A step of wet etching: the Hf–O bond of Hf(OH)F₂–OHf(OH)₃, attacked in water by H₂O₂, keeping its O–O bond, with 3 further water molecules", "context": "The cluster is a free molecule that stands for one site of HfO₂, with no lattice to hold it. A metal starts with at most four neighbours here, fewer than it has in many solids, and so may react far more easily than its film. Its levels include its uptake of water, which is taken to be fast, so they aren't like for like with a nonmetal's. It can take up only the case's own few waters, which it shares with any second metal, so it may still have too few. The etchant is met in peroxide baths. Clusters and etchants are crossed systematically, so this needn't be a workable etch, and one step's rate isn't a film's etch rate.", "cluster_smiles": "[OH][Hf]([OH])([OH])[O:2][Hf:1]([OH])([F])[F]", "etchant_smiles": "[OH:3]O", "numbered_atoms": "1 is the centre, 2 leaves it, and 3 or an atom like it attacks. Protons on N, O, S and halogens are free to move, so the names are of the starting forms.", "total_charge": 0, "method": {"search": "A learned potential (OrbMol-v2), with a correction for the solvent that we fitted to DFT, searched at random for the complexes, intermediates and saddles, with protons passing directly or by way of the other molecules. It kept only paths on which the named etchant breaks the named bond, though a water may bind the centre too, and which leave the cluster's other bonds whole. So an attack by another of the molecules, on another bond or on a capping group may be faster. It also left out structures with a further bridge to a metal, which can be much lower. Most of that search ran on a quicker network that we taught to copy the potential, which then refined the lowest. A second search tried more of the waters on each metal, and other ways of sharing them and their protons, at the minima and saddles of the likelier paths, and a third did so again at those that then seemed to decide the barrier. DFT converged those that seemed clearly lower, and ωB97M-V chose among them. B3LYP-D4 binds each of a metal's ligands about 10 kJ/mol more weakly than ωB97M-V. That, and its liking for H₃O⁺, were then allowed for in choosing those forms, the paths and the side wells. All structures are closed shells, so no path by way of radicals, or of the solid's own electrons and holes, was searched.", "structures_and_vibrations": "B3LYP-D4 in PySCF, in a C-PCM continuum of water with SMD's radii (but at least 2 Å for metals), then converged the lowest candidates, followed each saddle downhill to both its ends by relaxations in short steps, and gave the vibrations, by differences of its forces. Its basis is def2-SVP on H to F, and def2-TZVP on heavier atoms without the main groups' f functions, with diffuse functions on N, chalcogens and halogens. Every structure, vibration and energy here is from DFT or beyond. ", "energies": "Final energies are single points by PySCF, in the def2-TZVPD basis with density fitting, in SMD's continuum of water at 25 °C, with SMD18's radii for Br and I and at least 2 Å for each metal. Elements past Kr have def2's scalar-relativistic core potentials, and there is no other relativity, no spin–orbit coupling and no counterpoise correction. The second continuum is C-PCM, with 1.2 times the van der Waals radii (1.32 Å for H, and at least 2.4 Å for metals) and no surface tensions. The values in a vacuum are on the same structures. There most ions with two or more negative charges don't bind their last electrons, which only the basis holds in. CCSD(T) is a composite estimate of its basis limit in a vacuum, with ωB97M-V's solvation energy added: Hartree–Fock in quadruple zeta, MP2's correlation extrapolated from triple and quadruple zeta (both by PySCF), and Psi4's DLPNO-CCSD(T) less its local MP2 in triple zeta, with its normal cut-offs, but for a tight one on pairs and looser ones on triples. The bases are jun-cc-pV(n+d)Z for H, B to F and Al to Cl, cc-pwCVnZ for the d block, and aug-cc-pwCVnZ less its highest diffuse shell for the heavier p block, with core potentials from Cu on. The d block's outer cores and the heavier p block's d shells are correlated, and other cores are frozen. On 14 small reactions of ours, the local approximation was 0.014 eV (0.6% of their mean size) from canonical CCSD(T) on average, and at most 0.04 eV (3%), and bound every complex a little too weakly.", "charges_and_bond_orders": "Charges, Wiberg's bond orders (both in intrinsic atomic orbitals) and frontier levels are ωB97M-V's in SMD. Atoms are numbered by their lines in that point's own structure, and angles are in degrees.", "free_energies": "A free energy adds to each method's energy the zero-point and thermal terms of a rigid rotor and harmonic oscillator, with Grimme's free-rotor entropy for soft modes, at 1 mol/L. Each state is the lowest arrangement that was found for it, with no symmetry number or entropy of conformers, so values are for one bond. Changes of conformer and of hydrogen bonds, the moves of protons away from an intermediate's centre or within the reactants' and products' complexes, and a metal's uptake of water are all taken to be fast.", "barriers_and_rates": "The barrier is the largest rise in free energy along the path, from the separate reactants, their complex, or any intermediate that is reached before that rise's top. B3LYP-D4, with estimated thermal terms, judges which minima off the path are so reached. But where such a minimum seemed deep enough to raise the barrier, and its way in lay within about 30 kJ/mol of that top, ωB97M-V at 25 °C settles it for all methods. Every method's barrier is along the path that is lowest by ωB97M-V, which needn't be its own lowest. Rates are Eyring's, with no tunnelling or recrossing. The continuum is that of pure water at 25 °C at every temperature, which is a rough stand-in for a hot or concentrated bath, and its own entropy is counted in the energy. Bringing molecules together costs a gas's entropy here, so a barrier from the separate reactants probably grows too fast with temperature, by roughly 15 kJ/mol in 100 K, and these rates give no reliable activation energy."}, "known_errors": "These calculations missed their check against measurements, in every method. On 31 measured rates of molecules in water, ωB97M-V's barriers are 13 kJ/mol (17%) off on average, which is over a hundredfold in rate. It orders 49 of 53 clearly different pairs of molecules' rates rightly, but its differences are about as far off as the measured ones are large. Against 19 etch rates of Si, Ge and their compounds, each taken as one site's barrier, it's 27 kJ/mol (30%) off, and orders only 16 of 21 clear pairs rightly, so it doesn't predict selectivities. Its 22 activation energies are 30 kJ/mol (51%) too low on average. No molecule tested an oxidation, fluoride's attack on Si, or any bond of Si or Ge but Si–O, and nothing tested HfO₂, ZrO₂, a low-k film or any III–V compound but AlN. For metals, ωB97M-V's barriers are 15 kJ/mol (29%) too low on average for eight exchanges on dissolved Al and Ga. Against nine etch rates of metals' oxides they are 44 (54%) too low, and order only 8 of 14 clear pairs rightly. In our own tests, three new searches in place of the one, with an earlier and less thorough way of following them up, moved 102 barriers by 4 kJ/mol (6%) on average, 13 of them by over 10, and by at most 26. Converging and vibrating the structures again in a triple-zeta basis on every atom moved 21 smaller cases' barriers by 1.2 kJ/mol (1.4%) on average, and by at most 4. The forces leave out the grid's response. Adding it, on a finer grid, moved 34 structures' free energies by 0.3 kJ/mol on average (0.4% of a typical barrier), and by at most 3.", "separate_reactants": {"about": "The zero of every level is the cluster alone at 1 mol/L, and the etchant together with its waters at 1 mol/L, each in the continuum. Its metal has taken up no more water there, so the other levels include any that it then binds.", "cluster": {"centre": "Hf6", "centre's_charge": 1.98, "centre's_neighbours": [{"atoms": "Hf6–O5", "group": "O(Hf), which leaves", "length_ang": 1.943, "bond_order": 0.97, "charge": -0.85, "hydrogen_bonds_accepted": 0}, {"atoms": "Hf6–O7", "group": "OH", "length_ang": 1.971, "bond_order": 0.9, "charge": -0.88, "hydrogen_bonds_accepted": 0, "angle_from_the_leaving_atom": 102}, {"atoms": "Hf6–F8", "group": "F", "length_ang": 1.971, "bond_order": 0.71, "charge": -0.57, "hydrogen_bonds_accepted": 0, "angle_from_the_leaving_atom": 109}, {"atoms": "Hf6–F9", "group": "F", "length_ang": 1.972, "bond_order": 0.71, "charge": -0.57, "hydrogen_bonds_accepted": 0, "angle_from_the_leaving_atom": 110}], "highest_filled_eV": -11.119, "lowest_empty_eV": 0.502, "imaginary_modes_counted_as_real_per_cm": ["1i"]}, "etchant_with_its_waters": {"molecules": "H₂O₂ + 3 H₂O", "highest_filled_eV": -10.452}}, "mechanism": "binding first: the metal takes a new group, beside its waters or in place of one, and the bond breaks afterwards", "lowest_path_found": [{"point": "the reactants' complex", "molecules": "Hf₂H₁₀O₈F₂ + H₂O₂", "free_energy_at_25_C_kJ_per_mol": {"ωB97M-V": -98.7, "PBE0-D3(BJ)": -76.4, "r²SCAN-D4": -95.2, "LC-ωPBE-D3(BJ)": -95.1, "ωB97M-V in C-PCM": -145.6}, "energy_without_thermal_terms_by_ωB97M-V_kJ_per_mol": -172.1, "centre": "Hf6", "centre's_charge": 1.86, "centre's_neighbours": [{"atoms": "Hf6–O5", "group": "OH(Hf), which leaves", "length_ang": 2.119, "bond_order": 0.53, "charge": -0.81, "hydrogen_bonds_accepted": 0}, {"atoms": "Hf6–O7", "group": "OH₂", "length_ang": 2.231, "bond_order": 0.38, "charge": -0.72, "hydrogen_bonds_accepted": 0, "angle_from_the_leaving_atom": 85}, {"atoms": "Hf6–F8", "group": "F", "length_ang": 1.982, "bond_order": 0.7, "charge": -0.57, "hydrogen_bonds_accepted": 0, "angle_from_the_leaving_atom": 98}, {"atoms": "Hf6–F9", "group": "F", "length_ang": 1.994, "bond_order": 0.68, "charge": -0.58, "hydrogen_bonds_accepted": 0, "angle_from_the_leaving_atom": 161}, {"atoms": "Hf6–O12", "group": "OH", "length_ang": 2.024, "bond_order": 0.77, "charge": -0.84, "hydrogen_bonds_accepted": 1, "angle_from_the_leaving_atom": 90}, {"atoms": "Hf6–O14", "group": "OH₂", "length_ang": 2.261, "bond_order": 0.36, "charge": -0.72, "hydrogen_bonds_accepted": 0, "angle_from_the_leaving_atom": 79}]}, {"point": "saddle 1", "what": "Between the two ends of its descents, Hf6–O11 forms.", "unstable_mode_per_cm": "104i", "that_mode_mostly_changes": ["Hf6–O11"], "free_energy_at_25_C_kJ_per_mol": {"ωB97M-V": -80.7, "PBE0-D3(BJ)": -53.9, "r²SCAN-D4": -76.9, "LC-ωPBE-D3(BJ)": -73.4, "ωB97M-V in C-PCM": -115.6}, "energy_without_thermal_terms_by_ωB97M-V_kJ_per_mol": -161.2, "centre": "Hf6", "centre's_charge": 1.9, "centre's_neighbours": [{"atoms": "Hf6–O5", "group": "OH(Hf), which leaves", "length_ang": 2.119, "bond_order": 0.54, "charge": -0.81, "hydrogen_bonds_accepted": 0}, {"atoms": "Hf6–O7", "group": "OH", "length_ang": 2.101, "bond_order": 0.59, "charge": -0.85, "hydrogen_bonds_accepted": 2, "angle_from_the_leaving_atom": 81}, {"atoms": "Hf6–F8", "group": "F", "length_ang": 1.968, "bond_order": 0.73, "charge": -0.56, "hydrogen_bonds_accepted": 0, "angle_from_the_leaving_atom": 121}, {"atoms": "Hf6–F9", "group": "F", "length_ang": 2.004, "bond_order": 0.66, "charge": -0.59, "hydrogen_bonds_accepted": 0, "angle_from_the_leaving_atom": 88}, {"atoms": "Hf6–O11", "group": "OH(O)", "length_ang": 3.0, "bond_order": 0.09, "charge": -0.43, "hydrogen_bonds_accepted": 0, "angle_from_the_leaving_atom": 69}, {"atoms": "Hf6–O12", "group": "OH", "length_ang": 2.025, "bond_order": 0.76, "charge": -0.85, "hydrogen_bonds_accepted": 1, "angle_from_the_leaving_atom": 130}]}, {"point": "intermediate 1", "what": "an intermediate with the bond whole, and a new group other than water on the metal", "molecules": "Hf₂H₁₂O₁₀F₂", "free_energy_at_25_C_kJ_per_mol": {"ωB97M-V": -115.3, "PBE0-D3(BJ)": -86.3, "r²SCAN-D4": -110.0, "LC-ωPBE-D3(BJ)": -111.5, "ωB97M-V in C-PCM": -170.4}, "energy_without_thermal_terms_by_ωB97M-V_kJ_per_mol": -180.5, "centre": "Hf6", "centre's_charge": 1.82, "centre's_neighbours": [{"atoms": "Hf6–O5", "group": "OH(Hf), which leaves", "length_ang": 2.165, "bond_order": 0.48, "charge": -0.82, "hydrogen_bonds_accepted": 0}, {"atoms": "Hf6–O7", "group": "OH", "length_ang": 2.075, "bond_order": 0.65, "charge": -0.85, "hydrogen_bonds_accepted": 1, "angle_from_the_leaving_atom": 86}, {"atoms": "Hf6–F8", "group": "F", "length_ang": 1.982, "bond_order": 0.7, "charge": -0.57, "hydrogen_bonds_accepted": 0, "angle_from_the_leaving_atom": 92}, {"atoms": "Hf6–F9", "group": "F", "length_ang": 1.998, "bond_order": 0.68, "charge": -0.58, "hydrogen_bonds_accepted": 0, "angle_from_the_leaving_atom": 172}, {"atoms": "Hf6–O11", "group": "OH(O)", "length_ang": 2.34, "bond_order": 0.3, "charge": -0.41, "hydrogen_bonds_accepted": 0, "angle_from_the_leaving_atom": 86}, {"atoms": "Hf6–O12", "group": "OH", "length_ang": 2.076, "bond_order": 0.66, "charge": -0.88, "hydrogen_bonds_accepted": 1, "angle_from_the_leaving_atom": 89}]}, {"point": "saddle 2", "what": "Between the two ends of its descents, H24 moves from O11 to O3.", "unstable_mode_per_cm": "513i", "that_mode_mostly_changes": ["O11–H24", "O3–H24"], "free_energy_at_25_C_kJ_per_mol": {"ωB97M-V": -115.4, "PBE0-D3(BJ)": -88.7, "r²SCAN-D4": -114.9, "LC-ωPBE-D3(BJ)": -113.1, "ωB97M-V in C-PCM": -159.8}, "energy_without_thermal_terms_by_ωB97M-V_kJ_per_mol": -175.2, "note": "By ωB97M-V, with the thermal terms, it lies under a neighbouring minimum, and so is no barrier from that side.", "centre": "Hf6", "centre's_charge": 1.81, "centre's_neighbours": [{"atoms": "Hf6–O5", "group": "OH(Hf), which leaves", "length_ang": 2.201, "bond_order": 0.43, "charge": -0.79, "hydrogen_bonds_accepted": 0}, {"atoms": "Hf6–O7", "group": "OH", "length_ang": 2.082, "bond_order": 0.63, "charge": -0.85, "hydrogen_bonds_accepted": 1, "angle_from_the_leaving_atom": 85}, {"atoms": "Hf6–F8", "group": "F", "length_ang": 1.995, "bond_order": 0.68, "charge": -0.58, "hydrogen_bonds_accepted": 0, "angle_from_the_leaving_atom": 178}, {"atoms": "Hf6–F9", "group": "F", "length_ang": 1.996, "bond_order": 0.67, "charge": -0.58, "hydrogen_bonds_accepted": 0, "angle_from_the_leaving_atom": 88}, {"atoms": "Hf6–O11", "group": "O(O)", "length_ang": 2.246, "bond_order": 0.39, "charge": -0.46, "hydrogen_bonds_accepted": 1, "angle_from_the_leaving_atom": 88}, {"atoms": "Hf6–O12", "group": "OH", "length_ang": 2.073, "bond_order": 0.67, "charge": -0.89, "hydrogen_bonds_accepted": 1, "angle_from_the_leaving_atom": 88}], "other_changing_bonds": [{"atoms": "O3–H24", "length_ang": 1.19, "bond_order": 0.43}, {"atoms": "O11–H24", "length_ang": 1.221, "bond_order": 0.4}]}, {"point": "intermediate 2", "what": "an intermediate with the bond whole, and a new group other than water on the metal", "molecules": "Hf₂H₁₂O₁₀F₂", "free_energy_at_25_C_kJ_per_mol": {"ωB97M-V": -140.1, "PBE0-D3(BJ)": -106.5, "r²SCAN-D4": -136.9, "LC-ωPBE-D3(BJ)": -131.9, "ωB97M-V in C-PCM": -190.8}, "energy_without_thermal_terms_by_ωB97M-V_kJ_per_mol": -207.0, "centre": "Hf6", "centre's_charge": 1.77, "centre's_neighbours": [{"atoms": "Hf6–O5", "group": "OH(Hf), which leaves", "length_ang": 2.177, "bond_order": 0.46, "charge": -0.82, "hydrogen_bonds_accepted": 0}, {"atoms": "Hf6–O1", "group": "OH₂", "length_ang": 2.305, "bond_order": 0.32, "charge": -0.69, "hydrogen_bonds_accepted": 0, "angle_from_the_leaving_atom": 87}, {"atoms": "Hf6–F8", "group": "F", "length_ang": 2.021, "bond_order": 0.62, "charge": -0.61, "hydrogen_bonds_accepted": 0, "angle_from_the_leaving_atom": 88}, {"atoms": "Hf6–F9", "group": "F", "length_ang": 2.009, "bond_order": 0.65, "charge": -0.6, "hydrogen_bonds_accepted": 0, "angle_from_the_leaving_atom": 178}, {"atoms": "Hf6–O10", "group": "OH(O)", "length_ang": 2.253, "bond_order": 0.32, "charge": -0.42, "hydrogen_bonds_accepted": 0, "angle_from_the_leaving_atom": 86}, {"atoms": "Hf6–O11", "group": "O(O)", "length_ang": 2.104, "bond_order": 0.56, "charge": -0.55, "hydrogen_bonds_accepted": 0, "angle_from_the_leaving_atom": 88}, {"atoms": "Hf6–O12", "group": "OH", "length_ang": 2.089, "bond_order": 0.63, "charge": -0.85, "hydrogen_bonds_accepted": 1, "angle_from_the_leaving_atom": 89}]}, {"point": "saddle 3", "what": "Between the two ends of its descents, Hf6–O11 goes from 2.28 to 2.19 Å and Hf6–O5 breaks.", "unstable_mode_per_cm": "100i", "that_mode_mostly_changes": ["O5–Hf6"], "free_energy_at_25_C_kJ_per_mol": {"ωB97M-V": -72.6, "PBE0-D3(BJ)": -47.4, "r²SCAN-D4": -76.7, "LC-ωPBE-D3(BJ)": -64.1, "ωB97M-V in C-PCM": -116.6}, "energy_without_thermal_terms_by_ωB97M-V_kJ_per_mol": -136.6, "centre": "Hf6", "centre's_charge": 1.83, "centre's_neighbours": [{"atoms": "Hf6–O5", "group": "OH(Hf), which leaves", "length_ang": 3.125, "bond_order": 0.07, "charge": -0.84, "hydrogen_bonds_accepted": 0}, {"atoms": "Hf6–F8", "group": "F", "length_ang": 2.009, "bond_order": 0.65, "charge": -0.6, "hydrogen_bonds_accepted": 0, "angle_from_the_leaving_atom": 100}, {"atoms": "Hf6–F9", "group": "F", "length_ang": 2.021, "bond_order": 0.6, "charge": -0.6, "hydrogen_bonds_accepted": 1, "angle_from_the_leaving_atom": 60}, {"atoms": "Hf6–O10", "group": "O(O)", "length_ang": 2.073, "bond_order": 0.6, "charge": -0.54, "hydrogen_bonds_accepted": 0, "angle_from_the_leaving_atom": 76}, {"atoms": "Hf6–O11", "group": "OH(O)", "length_ang": 2.219, "bond_order": 0.35, "charge": -0.42, "hydrogen_bonds_accepted": 0, "angle_from_the_leaving_atom": 79}, {"atoms": "Hf6–O12", "group": "OH₂", "length_ang": 2.273, "bond_order": 0.35, "charge": -0.73, "hydrogen_bonds_accepted": 0, "angle_from_the_leaving_atom": 83}, {"atoms": "Hf6–O14", "group": "OH", "length_ang": 1.99, "bond_order": 0.89, "charge": -0.86, "hydrogen_bonds_accepted": 0, "angle_from_the_leaving_atom": 167}]}, {"point": "the products' complex", "molecules": "HfH₈O₆ + HfH₄O₄F₂", "free_energy_at_25_C_kJ_per_mol": {"ωB97M-V": -95.5, "PBE0-D3(BJ)": -75.7, "r²SCAN-D4": -100.7, "LC-ωPBE-D3(BJ)": -92.3, "ωB97M-V in C-PCM": -144.0}, "energy_without_thermal_terms_by_ωB97M-V_kJ_per_mol": -158.4, "centre": "Hf6", "centre's_charge": 1.88, "centre's_neighbours": [{"atoms": "Hf6–O5", "group": "OH(Hf), which leaves", "length_ang": 4.173, "bond_order": 0, "charge": -0.84, "hydrogen_bonds_accepted": 1}, {"atoms": "Hf6–F8", "group": "F", "length_ang": 1.991, "bond_order": 0.68, "charge": -0.58, "hydrogen_bonds_accepted": 0}, {"atoms": "Hf6–F9", "group": "F", "length_ang": 1.986, "bond_order": 0.69, "charge": -0.58, "hydrogen_bonds_accepted": 0}, {"atoms": "Hf6–O10", "group": "O(O)", "length_ang": 2.058, "bond_order": 0.64, "charge": -0.53, "hydrogen_bonds_accepted": 0}, {"atoms": "Hf6–O11", "group": "OH(O)", "length_ang": 2.242, "bond_order": 0.33, "charge": -0.42, "hydrogen_bonds_accepted": 0}, {"atoms": "Hf6–O12", "group": "OH₂", "length_ang": 2.218, "bond_order": 0.4, "charge": -0.73, "hydrogen_bonds_accepted": 0}, {"atoms": "Hf6–O14", "group": "OH", "length_ang": 2.045, "bond_order": 0.7, "charge": -0.85, "hydrogen_bonds_accepted": 1}]}], "barrier": {"at_25_C_kJ_per_mol": {"ωB97M-V": 67.5, "PBE0-D3(BJ)": 60.8, "r²SCAN-D4": 62.6, "LC-ωPBE-D3(BJ)": 67.8, "ωB97M-V in C-PCM": 74.2}, "range_over_the_methods_kJ_per_mol": 13.4, "that_range_as_percent_of_ωB97M-V's_barrier": 20, "by_ωB97M-V_it_runs": "from intermediate 2 to saddle 3", "its_parts_by_ωB97M-V_kJ_per_mol": {"energy_in_a_vacuum": 121.0, "the_continuum": -50.6, "zero_point_energy": -3.9, "thermal_enthalpy": -1.4, "minus_T_times_entropy": 2.4}, "the_same_rise_by_the_structures'_B3LYP-D4_kJ_per_mol": 58.7}, "rates": [{"celsius": 25, "barrier_by_ωB97M-V_kJ_per_mol": 67.5, "log10_of_the_rate_per_second_with_1_mol_per_L_of_etchant": {"ωB97M-V": 1.0, "PBE0-D3(BJ)": 2.1, "r²SCAN-D4": 1.8, "LC-ωPBE-D3(BJ)": 0.9, "ωB97M-V in C-PCM": -0.2}}, {"celsius": 80, "barrier_by_ωB97M-V_kJ_per_mol": 67.8, "log10_of_the_rate_per_second_with_1_mol_per_L_of_etchant": {"ωB97M-V": 2.8, "PBE0-D3(BJ)": 3.9, "r²SCAN-D4": 3.6, "LC-ωPBE-D3(BJ)": 2.8, "ωB97M-V in C-PCM": 1.8}}], "another_path": {"mechanism": "binding first: the metal takes a new group, beside its waters or in place of one, and the bond breaks afterwards", "points": ["the reactants' complex", "saddle 1", "intermediate 1", "saddle 2", "intermediate 2", {"point": "saddle 4", "what": "Between the two ends of its descents, Hf6–O10 goes from 2.23 to 2.11 Å, H15 moves from O10 to O1 and H25 moves from O7 to O12.", "unstable_mode_per_cm": "576i", "that_mode_mostly_changes": ["O10–H15", "O1–H15"], "free_energy_at_25_C_kJ_per_mol": {"ωB97M-V": -128.5, "PBE0-D3(BJ)": -98.1, "r²SCAN-D4": -132.1, "LC-ωPBE-D3(BJ)": -123.7, "ωB97M-V in C-PCM": -180.2}, "energy_without_thermal_terms_by_ωB97M-V_kJ_per_mol": -186.8, "centre": "Hf6", "centre's_charge": 1.75, "centre's_neighbours": [{"atoms": "Hf6–O5", "group": "OH(Hf), which leaves", "length_ang": 2.191, "bond_order": 0.44, "charge": -0.82, "hydrogen_bonds_accepted": 0}, {"atoms": "Hf6–F8", "group": "F", "length_ang": 2.037, "bond_order": 0.59, "charge": -0.62, "hydrogen_bonds_accepted": 0, "angle_from_the_leaving_atom": 87}, {"atoms": "Hf6–F9", "group": "F", "length_ang": 2.01, "bond_order": 0.65, "charge": -0.6, "hydrogen_bonds_accepted": 0, "angle_from_the_leaving_atom": 178}, {"atoms": "Hf6–O10", "group": "O(O)", "length_ang": 2.171, "bond_order": 0.42, "charge": -0.48, "hydrogen_bonds_accepted": 1, "angle_from_the_leaving_atom": 87}, {"atoms": "Hf6–O11", "group": "O(O)", "length_ang": 2.088, "bond_order": 0.59, "charge": -0.57, "hydrogen_bonds_accepted": 1, "angle_from_the_leaving_atom": 89}, {"atoms": "Hf6–O12", "group": "OH", "length_ang": 2.125, "bond_order": 0.57, "charge": -0.84, "hydrogen_bonds_accepted": 1, "angle_from_the_leaving_atom": 88}, {"atoms": "Hf6–O14", "group": "OH₂", "length_ang": 2.302, "bond_order": 0.33, "charge": -0.69, "hydrogen_bonds_accepted": 0, "angle_from_the_leaving_atom": 89}], "other_changing_bonds": [{"atoms": "O1–H15", "length_ang": 1.197, "bond_order": 0.42}, {"atoms": "O7–H25", "length_ang": 1.078, "bond_order": 0.56}, {"atoms": "O10–H15", "length_ang": 1.215, "bond_order": 0.41}, {"atoms": "O12–H25", "length_ang": 1.396, "bond_order": 0.27}]}, {"point": "intermediate 3", "what": "an intermediate with the bond whole, and a new group other than water on the metal", "molecules": "Hf₂H₁₂O₁₀F₂", "free_energy_at_25_C_kJ_per_mol": {"ωB97M-V": -139.6, "PBE0-D3(BJ)": -108.2, "r²SCAN-D4": -139.3, "LC-ωPBE-D3(BJ)": -131.6, "ωB97M-V in C-PCM": -185.8}, "energy_without_thermal_terms_by_ωB97M-V_kJ_per_mol": -210.2, "centre": "Hf6", "centre's_charge": 1.76, "centre's_neighbours": [{"atoms": "Hf6–O5", "group": "OH(Hf), which leaves", "length_ang": 2.165, "bond_order": 0.47, "charge": -0.82, "hydrogen_bonds_accepted": 0}, {"atoms": "Hf6–F8", "group": "F", "length_ang": 2.006, "bond_order": 0.65, "charge": -0.6, "hydrogen_bonds_accepted": 0, "angle_from_the_leaving_atom": 165}, {"atoms": "Hf6–F9", "group": "F", "length_ang": 2.023, "bond_order": 0.62, "charge": -0.61, "hydrogen_bonds_accepted": 0, "angle_from_the_leaving_atom": 92}, {"atoms": "Hf6–O10", "group": "O(O)", "length_ang": 2.09, "bond_order": 0.55, "charge": -0.53, "hydrogen_bonds_accepted": 1, "angle_from_the_leaving_atom": 91}, {"atoms": "Hf6–O11", "group": "O(O)", "length_ang": 2.054, "bond_order": 0.65, "charge": -0.56, "hydrogen_bonds_accepted": 0, "angle_from_the_leaving_atom": 95}, {"atoms": "Hf6–O12", "group": "OH₂", "length_ang": 2.277, "bond_order": 0.34, "charge": -0.73, "hydrogen_bonds_accepted": 0, "angle_from_the_leaving_atom": 83}, {"atoms": "Hf6–O14", "group": "OH₂", "length_ang": 2.342, "bond_order": 0.3, "charge": -0.69, "hydrogen_bonds_accepted": 0, "angle_from_the_leaving_atom": 84}]}, {"point": "saddle 5", "what": "Between the two ends of its descents, H16 moves from O3 to O14 and H26 moves from O14 to O5.", "unstable_mode_per_cm": "629i", "that_mode_mostly_changes": ["O5–H26", "O14–H26"], "free_energy_at_25_C_kJ_per_mol": {"ωB97M-V": -66.8, "PBE0-D3(BJ)": -52.9, "r²SCAN-D4": -82.3, "LC-ωPBE-D3(BJ)": -65.7, "ωB97M-V in C-PCM": -99.6}, "energy_without_thermal_terms_by_ωB97M-V_kJ_per_mol": -129.6, "centre": "Hf6", "centre's_charge": 1.84, "centre's_neighbours": [{"atoms": "Hf6–O5", "group": "OH(Hf), which leaves", "length_ang": 2.291, "bond_order": 0.34, "charge": -0.76, "hydrogen_bonds_accepted": 1}, {"atoms": "Hf6–F8", "group": "F", "length_ang": 2.009, "bond_order": 0.64, "charge": -0.6, "hydrogen_bonds_accepted": 0, "angle_from_the_leaving_atom": 83}, {"atoms": "Hf6–F9", "group": "F", "length_ang": 1.987, "bond_order": 0.7, "charge": -0.57, "hydrogen_bonds_accepted": 0, "angle_from_the_leaving_atom": 169}, {"atoms": "Hf6–O10", "group": "O(O)", "length_ang": 2.09, "bond_order": 0.54, "charge": -0.54, "hydrogen_bonds_accepted": 1, "angle_from_the_leaving_atom": 89}, {"atoms": "Hf6–O11", "group": "O(O)", "length_ang": 2.052, "bond_order": 0.64, "charge": -0.57, "hydrogen_bonds_accepted": 0, "angle_from_the_leaving_atom": 89}, {"atoms": "Hf6–O12", "group": "OH", "length_ang": 2.086, "bond_order": 0.61, "charge": -0.86, "hydrogen_bonds_accepted": 1, "angle_from_the_leaving_atom": 81}], "other_changing_bonds": [{"atoms": "O3–H16", "length_ang": 1.547, "bond_order": 0.18}, {"atoms": "O5–H26", "length_ang": 1.258, "bond_order": 0.37}, {"atoms": "O14–H16", "length_ang": 1.031, "bond_order": 0.64}, {"atoms": "O14–H26", "length_ang": 1.175, "bond_order": 0.45}], "other_imaginary_modes_counted_as_real_per_cm": ["31i"]}, {"point": "intermediate 4", "what": "an intermediate with the bond whole, and a new group other than water on the metal", "molecules": "Hf₂H₁₂O₁₀F₂", "free_energy_at_25_C_kJ_per_mol": {"ωB97M-V": -83.4, "PBE0-D3(BJ)": -57.6, "r²SCAN-D4": -90.2, "LC-ωPBE-D3(BJ)": -76.4, "ωB97M-V in C-PCM": -120.8}, "energy_without_thermal_terms_by_ωB97M-V_kJ_per_mol": -149.8, "centre": "Hf6", "centre's_charge": 1.76, "centre's_neighbours": [{"atoms": "Hf6–O5", "group": "OH₂(Hf), which leaves", "length_ang": 2.38, "bond_order": 0.25, "charge": -0.66, "hydrogen_bonds_accepted": 0}, {"atoms": "Hf6–F8", "group": "F", "length_ang": 1.984, "bond_order": 0.7, "charge": -0.57, "hydrogen_bonds_accepted": 0, "angle_from_the_leaving_atom": 174}, {"atoms": "Hf6–F9", "group": "F", "length_ang": 2.04, "bond_order": 0.58, "charge": -0.63, "hydrogen_bonds_accepted": 0, "angle_from_the_leaving_atom": 79}, {"atoms": "Hf6–O10", "group": "O(O)", "length_ang": 2.112, "bond_order": 0.52, "charge": -0.53, "hydrogen_bonds_accepted": 1, "angle_from_the_leaving_atom": 84}, {"atoms": "Hf6–O11", "group": "O(O)", "length_ang": 2.066, "bond_order": 0.62, "charge": -0.58, "hydrogen_bonds_accepted": 0, "angle_from_the_leaving_atom": 83}, {"atoms": "Hf6–O12", "group": "OH₂", "length_ang": 2.304, "bond_order": 0.32, "charge": -0.69, "hydrogen_bonds_accepted": 0, "angle_from_the_leaving_atom": 85}, {"atoms": "Hf6–O14", "group": "OH", "length_ang": 2.103, "bond_order": 0.61, "charge": -0.84, "hydrogen_bonds_accepted": 1, "angle_from_the_leaving_atom": 87}]}, {"point": "saddle 6", "what": "Between the two ends of its descents, Hf6–O5 breaks.", "unstable_mode_per_cm": "98i", "that_mode_mostly_changes": ["O5–Hf6"], "free_energy_at_25_C_kJ_per_mol": {"ωB97M-V": -71.4, "PBE0-D3(BJ)": -48.3, "r²SCAN-D4": -78.1, "LC-ωPBE-D3(BJ)": -63.7, "ωB97M-V in C-PCM": -109.2}, "energy_without_thermal_terms_by_ωB97M-V_kJ_per_mol": -136.8, "centre": "Hf6", "centre's_charge": 1.81, "centre's_neighbours": [{"atoms": "Hf6–O5", "group": "OH₂(Hf), which leaves", "length_ang": 2.918, "bond_order": 0.09, "charge": -0.67, "hydrogen_bonds_accepted": 0}, {"atoms": "Hf6–F8", "group": "F", "length_ang": 1.973, "bond_order": 0.72, "charge": -0.56, "hydrogen_bonds_accepted": 0, "angle_from_the_leaving_atom": 175}, {"atoms": "Hf6–F9", "group": "F", "length_ang": 2.029, "bond_order": 0.58, "charge": -0.61, "hydrogen_bonds_accepted": 0, "angle_from_the_leaving_atom": 62}, {"atoms": "Hf6–O10", "group": "O(O)", "length_ang": 2.084, "bond_order": 0.56, "charge": -0.52, "hydrogen_bonds_accepted": 1, "angle_from_the_leaving_atom": 76}, {"atoms": "Hf6–O11", "group": "O(O)", "length_ang": 2.046, "bond_order": 0.66, "charge": -0.57, "hydrogen_bonds_accepted": 0, "angle_from_the_leaving_atom": 76}, {"atoms": "Hf6–O12", "group": "OH", "length_ang": 2.093, "bond_order": 0.62, "charge": -0.85, "hydrogen_bonds_accepted": 1, "angle_from_the_leaving_atom": 82}, {"atoms": "Hf6–O14", "group": "OH₂", "length_ang": 2.33, "bond_order": 0.3, "charge": -0.69, "hydrogen_bonds_accepted": 0, "angle_from_the_leaving_atom": 102}]}, "the products' complex"], "barrier_at_25_C_kJ_per_mol": {"ωB97M-V": 73.3, "PBE0-D3(BJ)": 59.9, "r²SCAN-D4": 61.2, "LC-ωPBE-D3(BJ)": 68.2, "ωB97M-V in C-PCM": 91.3}}, "other_minima": [{"point": "intermediate 5", "what": "an intermediate with the bond whole, and a new group other than water on the metal", "molecules": "Hf₂H₁₂O₁₀F₂", "free_energy_at_25_C_kJ_per_mol": {"ωB97M-V": -129.0, "PBE0-D3(BJ)": -97.0, "r²SCAN-D4": -129.4, "LC-ωPBE-D3(BJ)": -118.4, "ωB97M-V in C-PCM": -184.3}, "energy_without_thermal_terms_by_ωB97M-V_kJ_per_mol": -200.9, "centre": "Hf6", "centre's_charge": 1.74, "centre's_neighbours": [{"atoms": "Hf6–O5", "group": "O(Hf), which leaves", "length_ang": 2.013, "bond_order": 0.79, "charge": -0.86, "hydrogen_bonds_accepted": 0}, {"atoms": "Hf6–F8", "group": "F", "length_ang": 2.013, "bond_order": 0.64, "charge": -0.6, "hydrogen_bonds_accepted": 0, "angle_from_the_leaving_atom": 99}, {"atoms": "Hf6–F9", "group": "F", "length_ang": 2.035, "bond_order": 0.59, "charge": -0.63, "hydrogen_bonds_accepted": 0, "angle_from_the_leaving_atom": 163}, {"atoms": "Hf6–O10", "group": "O(O)", "length_ang": 2.088, "bond_order": 0.59, "charge": -0.54, "hydrogen_bonds_accepted": 0, "angle_from_the_leaving_atom": 96}, {"atoms": "Hf6–O11", "group": "OH(O)", "length_ang": 2.232, "bond_order": 0.34, "charge": -0.42, "hydrogen_bonds_accepted": 0, "angle_from_the_leaving_atom": 92}, {"atoms": "Hf6–O12", "group": "OH₂", "length_ang": 2.286, "bond_order": 0.33, "charge": -0.73, "hydrogen_bonds_accepted": 0, "angle_from_the_leaving_atom": 83}, {"atoms": "Hf6–O14", "group": "OH₂", "length_ang": 2.326, "bond_order": 0.32, "charge": -0.69, "hydrogen_bonds_accepted": 0, "angle_from_the_leaving_atom": 89}]}, {"point": "intermediate 6", "what": "an intermediate with the bond whole, and a new group other than water on the metal", "molecules": "Hf₂H₁₂O₁₀F₂", "free_energy_at_25_C_kJ_per_mol": {"ωB97M-V": -121.5, "PBE0-D3(BJ)": -90.3, "r²SCAN-D4": -124.2, "LC-ωPBE-D3(BJ)": -110.8, "ωB97M-V in C-PCM": -164.2}, "energy_without_thermal_terms_by_ωB97M-V_kJ_per_mol": -195.4, "centre": "Hf6", "centre's_charge": 1.72, "centre's_neighbours": [{"atoms": "Hf6–O5", "group": "O(Hf), which leaves", "length_ang": 1.994, "bond_order": 0.85, "charge": -0.83, "hydrogen_bonds_accepted": 0}, {"atoms": "Hf6–F8", "group": "F", "length_ang": 2.041, "bond_order": 0.59, "charge": -0.62, "hydrogen_bonds_accepted": 0, "angle_from_the_leaving_atom": 100}, {"atoms": "Hf6–F9", "group": "F", "length_ang": 2.029, "bond_order": 0.61, "charge": -0.62, "hydrogen_bonds_accepted": 0, "angle_from_the_leaving_atom": 96}, {"atoms": "Hf6–O10", "group": "O(O)", "length_ang": 2.135, "bond_order": 0.48, "charge": -0.55, "hydrogen_bonds_accepted": 1, "angle_from_the_leaving_atom": 96}, {"atoms": "Hf6–O11", "group": "O(O)", "length_ang": 2.119, "bond_order": 0.49, "charge": -0.55, "hydrogen_bonds_accepted": 1, "angle_from_the_leaving_atom": 96}, {"atoms": "Hf6–O12", "group": "OH₂", "length_ang": 2.329, "bond_order": 0.3, "charge": -0.7, "hydrogen_bonds_accepted": 0, "angle_from_the_leaving_atom": 89}, {"atoms": "Hf6–O14", "group": "OH₂", "length_ang": 2.346, "bond_order": 0.28, "charge": -0.7, "hydrogen_bonds_accepted": 0, "angle_from_the_leaving_atom": 174}]}], "ways_into_side_wells": [{"from": "intermediate 3", "to": "intermediate 5", "point": "saddle 7", "what": "Between the two ends of its descents, Hf6–O10 goes from 2.06 to 2.24 Å, H19 moves from O14 to O10 and H20 moves from O5 to O14.", "unstable_mode_per_cm": "545i", "that_mode_mostly_changes": ["O5–H20", "O14–H20", "O10–H19"], "free_energy_at_25_C_kJ_per_mol": {"ωB97M-V": -64.5, "PBE0-D3(BJ)": -48.2, "r²SCAN-D4": -79.4, "LC-ωPBE-D3(BJ)": -59.6, "ωB97M-V in C-PCM": -98.8}, "energy_without_thermal_terms_by_ωB97M-V_kJ_per_mol": -133.4, "centre": "Hf6", "centre's_charge": 1.75, "centre's_neighbours": [{"atoms": "Hf6–O5", "group": "O(Hf), which leaves", "length_ang": 2.104, "bond_order": 0.59, "charge": -0.87, "hydrogen_bonds_accepted": 1}, {"atoms": "Hf6–O7", "group": "OH₂", "length_ang": 2.317, "bond_order": 0.32, "charge": -0.71, "hydrogen_bonds_accepted": 0, "angle_from_the_leaving_atom": 87}, {"atoms": "Hf6–F8", "group": "F", "length_ang": 2.014, "bond_order": 0.64, "charge": -0.6, "hydrogen_bonds_accepted": 0, "angle_from_the_leaving_atom": 167}, {"atoms": "Hf6–F9", "group": "F", "length_ang": 2.054, "bond_order": 0.55, "charge": -0.58, "hydrogen_bonds_accepted": 1, "angle_from_the_leaving_atom": 91}, {"atoms": "Hf6–O10", "group": "O(O)", "length_ang": 2.124, "bond_order": 0.51, "charge": -0.52, "hydrogen_bonds_accepted": 1, "angle_from_the_leaving_atom": 90}, {"atoms": "Hf6–O11", "group": "O(O)", "length_ang": 2.057, "bond_order": 0.65, "charge": -0.55, "hydrogen_bonds_accepted": 0, "angle_from_the_leaving_atom": 96}, {"atoms": "Hf6–O12", "group": "OH₂", "length_ang": 2.3, "bond_order": 0.32, "charge": -0.69, "hydrogen_bonds_accepted": 0, "angle_from_the_leaving_atom": 86}], "other_changing_bonds": [{"atoms": "O5–H20", "length_ang": 1.354, "bond_order": 0.29}, {"atoms": "O10–H19", "length_ang": 1.403, "bond_order": 0.27}, {"atoms": "O14–H19", "length_ang": 1.086, "bond_order": 0.56}, {"atoms": "O14–H20", "length_ang": 1.11, "bond_order": 0.53}]}, {"from": "the reactants' complex", "to": "an intermediate with the bond whole, and a new group other than water on the metal", "point": "saddle 8", "what": "Between the two ends of its descents, Hf6–O11 forms.", "unstable_mode_per_cm": "160i", "that_mode_mostly_changes": ["Hf6–O11"], "free_energy_at_25_C_kJ_per_mol": {"ωB97M-V": -81.4, "PBE0-D3(BJ)": -56.3, "r²SCAN-D4": -81.8, "LC-ωPBE-D3(BJ)": -72.6, "ωB97M-V in C-PCM": -125.5}, "energy_without_thermal_terms_by_ωB97M-V_kJ_per_mol": -161.6, "centre": "Hf6", "centre's_charge": 1.84, "centre's_neighbours": [{"atoms": "Hf6–O5", "group": "O(Hf), which leaves", "length_ang": 1.969, "bond_order": 0.9, "charge": -0.85, "hydrogen_bonds_accepted": 0}, {"atoms": "Hf6–O7", "group": "OH₂", "length_ang": 2.311, "bond_order": 0.33, "charge": -0.73, "hydrogen_bonds_accepted": 0, "angle_from_the_leaving_atom": 82}, {"atoms": "Hf6–F8", "group": "F", "length_ang": 1.981, "bond_order": 0.7, "charge": -0.57, "hydrogen_bonds_accepted": 0, "angle_from_the_leaving_atom": 111}, {"atoms": "Hf6–F9", "group": "F", "length_ang": 1.989, "bond_order": 0.69, "charge": -0.58, "hydrogen_bonds_accepted": 0, "angle_from_the_leaving_atom": 102}, {"atoms": "Hf6–O11", "group": "OH(O)", "length_ang": 2.741, "bond_order": 0.15, "charge": -0.41, "hydrogen_bonds_accepted": 0, "angle_from_the_leaving_atom": 75}, {"atoms": "Hf6–O12", "group": "OH", "length_ang": 2.057, "bond_order": 0.68, "charge": -0.87, "hydrogen_bonds_accepted": 1, "angle_from_the_leaving_atom": 130}]}, {"from": "an intermediate with the bond whole, and a new group other than water on the metal", "to": "intermediate 5", "point": "saddle 9", "what": "Between the two ends of its descents, H24 moves from O11 to O3.", "unstable_mode_per_cm": "504i", "that_mode_mostly_changes": ["O11–H24", "O3–H24"], "free_energy_at_25_C_kJ_per_mol": {"ωB97M-V": -108.3, "PBE0-D3(BJ)": -82.2, "r²SCAN-D4": -109.0, "LC-ωPBE-D3(BJ)": -103.3, "ωB97M-V in C-PCM": -159.9}, "energy_without_thermal_terms_by_ωB97M-V_kJ_per_mol": -171.3, "centre": "Hf6", "centre's_charge": 1.77, "centre's_neighbours": [{"atoms": "Hf6–O5", "group": "O(Hf), which leaves", "length_ang": 2.014, "bond_order": 0.79, "charge": -0.85, "hydrogen_bonds_accepted": 0}, {"atoms": "Hf6–O7", "group": "OH₂", "length_ang": 2.256, "bond_order": 0.37, "charge": -0.71, "hydrogen_bonds_accepted": 0, "angle_from_the_leaving_atom": 83}, {"atoms": "Hf6–F8", "group": "F", "length_ang": 2.001, "bond_order": 0.67, "charge": -0.59, "hydrogen_bonds_accepted": 0, "angle_from_the_leaving_atom": 95}, {"atoms": "Hf6–F9", "group": "F", "length_ang": 2.033, "bond_order": 0.59, "charge": -0.62, "hydrogen_bonds_accepted": 0, "angle_from_the_leaving_atom": 163}, {"atoms": "Hf6–O11", "group": "O(O)", "length_ang": 2.273, "bond_order": 0.36, "charge": -0.47, "hydrogen_bonds_accepted": 1, "angle_from_the_leaving_atom": 89}, {"atoms": "Hf6–O12", "group": "OH", "length_ang": 2.046, "bond_order": 0.73, "charge": -0.87, "hydrogen_bonds_accepted": 1, "angle_from_the_leaving_atom": 100}], "other_changing_bonds": [{"atoms": "O3–H24", "length_ang": 1.188, "bond_order": 0.43}, {"atoms": "O11–H24", "length_ang": 1.224, "bond_order": 0.4}]}, {"from": "intermediate 2", "to": "intermediate 6", "point": "saddle 10", "what": "Between the two ends of its descents, Hf6–O11 goes from 2.26 to 2.09 Å, H19 moves from O5 to O14, H21 moves from O14 to O12 and H23 moves from O11 to O13.", "unstable_mode_per_cm": "483i", "that_mode_mostly_changes": ["O5–H19", "O12–H21", "O14–H19"], "free_energy_at_25_C_kJ_per_mol": {"ωB97M-V": -70.1, "PBE0-D3(BJ)": -53.7, "r²SCAN-D4": -84.7, "LC-ωPBE-D3(BJ)": -67.3, "ωB97M-V in C-PCM": -113.9}, "energy_without_thermal_terms_by_ωB97M-V_kJ_per_mol": -130.6, "centre": "Hf6", "centre's_charge": 1.84, "centre's_neighbours": [{"atoms": "Hf6–O5", "group": "O(Hf), which leaves", "length_ang": 2.073, "bond_order": 0.65, "charge": -0.87, "hydrogen_bonds_accepted": 1}, {"atoms": "Hf6–F8", "group": "F", "length_ang": 1.986, "bond_order": 0.68, "charge": -0.58, "hydrogen_bonds_accepted": 0, "angle_from_the_leaving_atom": 94}, {"atoms": "Hf6–F9", "group": "F", "length_ang": 2.021, "bond_order": 0.63, "charge": -0.61, "hydrogen_bonds_accepted": 0, "angle_from_the_leaving_atom": 169}, {"atoms": "Hf6–O10", "group": "O(O)", "length_ang": 2.108, "bond_order": 0.53, "charge": -0.51, "hydrogen_bonds_accepted": 1, "angle_from_the_leaving_atom": 96}, {"atoms": "Hf6–O11", "group": "OH(O)", "length_ang": 2.218, "bond_order": 0.35, "charge": -0.42, "hydrogen_bonds_accepted": 0, "angle_from_the_leaving_atom": 90}, {"atoms": "Hf6–O12", "group": "OH", "length_ang": 2.105, "bond_order": 0.6, "charge": -0.83, "hydrogen_bonds_accepted": 1, "angle_from_the_leaving_atom": 84}], "other_changing_bonds": [{"atoms": "O5–H19", "length_ang": 1.385, "bond_order": 0.26}, {"atoms": "O11–H23", "length_ang": 1.071, "bond_order": 0.58}, {"atoms": "O12–H21", "length_ang": 1.389, "bond_order": 0.27}, {"atoms": "O13–H23", "length_ang": 1.419, "bond_order": 0.25}, {"atoms": "O14–H19", "length_ang": 1.097, "bond_order": 0.55}, {"atoms": "O14–H21", "length_ang": 1.084, "bond_order": 0.55}]}], "net_reaction": {"about": "That bond's reaction with the neutral reagent, between separate molecules in the continuum with no explicit water, each at 1 mol/L but for water, which is pure. Against eight measured equilibria, ωB97M-V's net reactions are 28 kJ/mol (109%) too favourable for the four in which HF replaces a borate's OH, and 6 (47%) off on average for the rest.", "smiles": "OO + [OH][Hf]([OH])([OH])[O][Hf]([OH])([F])[F] >> O[O][Hf]([OH])([F])[F] + [OH][Hf]([OH])([OH])[OH]", "free_energy_at_25_C_kJ_per_mol": {"ωB97M-V": 7.6, "PBE0-D3(BJ)": 12.2, "r²SCAN-D4": 4.5, "LC-ωPBE-D3(BJ)": 10.9, "CCSD(T)": 9.1, "ωB97M-V in C-PCM": 1.2}, "energy_without_thermal_terms_by_ωB97M-V_kJ_per_mol": 21.2}, "other_saddles_or_held_points": {"about": "These are the structures' own B3LYP-D4 energies, with no thermal terms, above the reactants' complex. None is on the paths above.", "list": [{"between": ["intermediate 4", "an intermediate with the bond whole, and a new group other than water on the metal"], "is_a_saddle": true, "energy_kJ_per_mol": 36.1, "changing_bonds_ang": ["O–H 1.21", "O–H 1.21"]}, {"between": ["intermediate 4", "intermediate 2"], "is_a_saddle": true, "energy_kJ_per_mol": 49.6, "changing_bonds_ang": ["O–H 1.29", "O–H 1.55", "O–H 1.03", "O–H 1.16"]}, {"between": ["the products' complex", "an intermediate with the bond whole, and a new group other than water on the metal"], "is_a_saddle": true, "energy_kJ_per_mol": 50.2, "changing_bonds_ang": ["O–Hf 3.07"]}, {"between": ["intermediate 2", "an intermediate with the bond whole, and a new group other than water on the metal"], "is_a_saddle": true, "energy_kJ_per_mol": 52.9, "changing_bonds_ang": ["O–H 1.52", "O–H 1.27", "O–H 1.04", "O–H 1.16"]}]}, "starts_in_the_search": 7372, "series": ["M(OH)F₂–OM(OH)₃, in which what changes is the element M", "Hf(OH)F₂–OHf(OH)₃ with each etchant"], "structures_ang": {"the separate cluster": ["O 1.683 0.067 -0.685", "Hf -0.242 -0.059 -1.223", "O -0.786 1.502 -2.319", "O -0.652 -1.761 -2.159", "O -1.192 -0.038 0.526", "Hf -0.588 0.004 2.372", "O 1.368 0.144 2.162", "F -1.040 -1.706 3.243", "F -1.284 1.608 3.284", "H 2.404 -0.442 -1.083", "H -0.493 2.421 -2.253", "H -0.869 -1.860 -3.098", "H 1.692 0.121 1.233"], "the reactants' complex": ["O 0.394 2.418 1.483", "Hf -0.221 0.483 1.813", "O 1.272 -0.875 1.579", "O -2.098 -0.352 1.611", "O -0.430 0.553 -0.372", "Hf -0.460 -0.847 -1.963", "O 0.997 -1.983 -0.713", "F -1.888 -0.002 -3.047", "F -0.548 -2.578 -2.947", "O 2.203 2.112 -1.346", "O 1.032 2.899 -1.023", "O 1.079 0.130 -2.844", "O -0.251 0.593 3.769", "O -2.069 -1.680 -0.611", "H 0.668 2.973 2.227", "H 1.651 -1.362 2.324", "H -2.526 -0.730 2.394", "H 1.121 0.359 -3.783", "H 1.816 1.377 -1.901", "H -0.155 1.425 -0.724", "H 1.166 -1.629 0.227", "H 0.956 -2.951 -0.667", "H -0.353 0.732 4.714", "H 0.948 2.803 -0.024", "H -2.159 -1.231 0.300", "H -2.146 -2.637 -0.478"], "saddle 1": ["O -2.199 -1.848 2.088", "Hf -1.652 -0.342 0.895", "O -3.483 0.416 0.683", "O -1.865 -1.496 -1.057", "O 0.359 -1.218 0.607", "Hf 1.967 -0.821 -0.714", "O 0.382 -0.676 -2.085", "F 2.789 -2.267 -1.768", "F 3.231 -1.246 0.783", "O 1.379 2.469 0.348", "O 1.653 1.395 1.283", "O 2.735 0.941 -1.349", "O -0.774 0.929 2.232", "O -0.927 1.219 -0.671", "H -1.649 -2.420 2.638", "H 0.635 -1.673 1.420", "H -2.644 -1.283 -1.596", "H 0.565 -0.620 -3.034", "H 1.911 2.132 -0.428", "H -0.484 0.737 -1.415", "H 3.683 1.110 -1.228", "H -1.052 -1.315 -1.628", "H -1.215 1.732 2.542", "H 0.744 1.240 1.690", "H -3.858 1.080 0.090", "H -0.232 1.824 -0.323"], "intermediate 1": ["O -1.990 -2.070 1.501", "Hf -0.294 -1.714 -0.027", "O 1.064 -1.006 -1.402", "O 0.909 -2.604 1.311", "O -0.064 0.210 0.987", "Hf 0.194 2.280 0.406", "O -1.273 1.897 -1.011", "F -0.903 2.925 1.925", "F 0.577 4.095 -0.334", "O 2.944 1.554 -1.081", "O 1.525 1.451 -1.332", "O 2.076 2.256 1.280", "O -1.992 -0.547 -0.938", "O -0.846 -3.304 -1.038", "H -2.761 -1.480 1.469", "H 1.160 -1.422 -2.271", "H -1.773 0.452 -1.037", "H 1.356 -2.181 2.056", "H 2.919 1.806 -0.109", "H 0.121 0.071 1.929", "H 2.290 1.613 1.972", "H -1.250 2.267 -1.904", "H -2.322 -0.864 -1.793", "H 1.360 0.419 -1.413", "H -1.740 -2.141 2.438", "H -1.287 -3.961 -1.584"], "saddle 2": ["O -1.934 -2.236 1.508", "Hf -0.437 -1.509 0.423", "O 0.758 -0.912 -1.257", "O 1.035 -2.393 1.442", "O -0.131 0.399 1.282", "Hf 0.300 2.399 0.470", "O -1.238 1.995 -0.875", "F 0.726 4.180 -0.320", "F -0.762 3.172 1.972", "O 2.917 1.322 -0.922", "O 1.487 1.383 -1.144", "O 2.151 2.307 1.400", "O -2.018 -0.431 -0.810", "O -0.816 -3.271 -0.957", "H -2.869 -2.434 1.377", "H 0.512 -1.134 -2.166", "H -2.918 -0.468 -0.450", "H 1.988 -2.260 1.341", "H 2.957 1.646 0.021", "H 0.082 0.348 2.228", "H 2.317 1.715 2.147", "H -1.234 2.369 -1.768", "H -1.774 0.564 -0.896", "H 1.135 0.217 -1.237", "H -1.675 -3.722 -0.911", "H -0.560 -3.249 -1.894"], "intermediate 2": ["O 0.800 -1.529 -3.175", "Hf 0.835 0.572 1.537", "O 0.569 1.226 3.417", "O 2.830 0.572 1.501", "O 0.550 0.107 -0.568", "Hf -0.914 -1.018 -1.721", "O 0.469 -1.414 1.890", "F -0.917 0.479 -3.078", "F -2.205 -2.077 -2.838", "O -1.035 -2.385 0.067", "O -0.066 -2.787 -0.960", "O -2.438 -0.039 -0.680", "O -1.316 1.160 1.266", "O 1.049 2.758 0.782", "H 1.181 -2.420 -3.224", "H -0.234 1.473 3.893", "H 3.483 1.284 1.517", "H 0.784 -1.175 -4.079", "H 1.794 2.954 0.190", "H 1.315 0.379 -1.097", "H -2.926 0.623 -1.193", "H -1.835 0.695 0.506", "H -1.884 1.184 2.050", "H -0.450 -2.044 0.843", "H 0.295 -1.737 2.786", "H 0.266 3.159 0.369"], "saddle 3": ["O 3.249 0.327 1.034", "Hf 1.281 0.512 0.623", "O -0.620 1.298 0.829", "O 1.802 2.779 0.665", "O 0.703 -1.411 0.616", "Hf -1.728 -1.971 -1.267", "O 1.157 0.681 2.932", "F -1.675 -3.978 -1.329", "F -1.905 -2.223 0.730", "O -0.088 -2.125 -2.527", "O -0.474 -0.703 -2.588", "O -2.395 0.092 -0.584", "O 1.374 0.551 -1.431", "O -3.426 -1.925 -2.304", "H 3.810 0.792 1.668", "H -0.920 1.996 1.425", "H 2.640 3.095 1.041", "H 0.308 -0.180 -2.130", "H -3.682 -2.610 -2.938", "H 1.130 3.447 0.875", "H -2.622 0.693 -1.312", "H 1.805 0.197 3.469", "H 1.778 1.263 -1.947", "H -1.725 0.602 0.001", "H -0.071 -1.756 1.091", "H 0.294 0.555 3.360"], "the products' complex": ["O 1.217 -0.796 0.880", "Hf 0.965 1.453 0.599", "O 0.710 3.437 0.368", "O 2.956 1.533 0.925", "O -1.024 0.969 0.971", "Hf -1.485 -2.196 -1.709", "O 0.952 1.586 2.922", "F -0.993 -3.999 -2.398", "F -3.405 -2.577 -2.043", "O -0.663 -1.132 -3.268", "O 0.466 -1.280 -2.325", "O -2.269 -0.322 -0.819", "O 0.912 1.014 -1.417", "O -0.624 -2.466 0.126", "H 2.074 -1.196 0.671", "H -0.138 3.871 0.201", "H 3.504 1.190 1.641", "H 0.500 -1.459 0.606", "H -1.148 -2.831 0.855", "H -1.764 0.220 -0.093", "H -2.825 0.291 -1.324", "H 0.248 1.179 3.453", "H 0.792 1.711 -2.077", "H 1.784 1.415 3.392", "H -1.384 0.697 1.825", "H 0.642 -0.311 -1.960"], "saddle 4": ["O -0.941 1.714 0.760", "Hf 1.082 0.980 1.047", "O 1.489 2.696 -0.379", "O 1.314 2.061 2.664", "O 0.529 -0.284 -0.618", "Hf -1.210 -1.549 -1.039", "O 0.414 -0.718 2.203", "F 0.122 -3.025 -1.486", "F -2.751 -2.771 -1.453", "O -2.402 0.009 -0.110", "O -2.281 0.161 -1.575", "O -1.107 -2.227 0.972", "O 3.005 0.471 0.722", "O -0.781 -1.299 -3.286", "H -1.714 0.899 0.349", "H 2.256 2.626 -0.972", "H 1.298 2.535 3.500", "H -0.471 -2.071 -3.787", "H 0.752 3.040 -0.911", "H 1.270 -0.434 -1.225", "H -0.770 -3.131 1.062", "H -1.354 2.262 1.443", "H 3.783 0.866 1.139", "H 0.132 -0.585 3.121", "H -0.262 -1.405 1.721", "H -1.401 -0.820 -3.860"], "intermediate 3": ["O -0.944 1.763 0.789", "Hf 1.104 0.881 1.004", "O 1.486 2.694 -0.403", "O 1.237 2.066 2.620", "O 0.427 -0.115 -0.811", "Hf -1.371 -1.123 -1.470", "O 0.576 -0.844 1.969", "F -2.846 -2.447 -1.785", "F -0.741 -1.108 -3.392", "O -2.560 0.298 -0.502", "O -2.380 0.601 -1.951", "O -1.304 -2.010 0.625", "O 3.052 0.534 0.718", "O 0.032 -2.994 -1.601", "H -1.654 1.214 0.276", "H 2.150 2.582 -1.103", "H 0.555 2.563 3.089", "H 0.776 -2.960 -2.224", "H 0.705 3.081 -0.833", "H 1.155 -0.181 -1.448", "H -0.590 -1.595 1.219", "H -1.365 2.167 1.562", "H 3.752 1.105 0.375", "H 0.501 -0.875 2.933", "H -2.139 -1.943 1.115", "H 0.387 -3.354 -0.772"], "saddle 5": ["O -1.109 1.034 1.189", "Hf 1.105 0.826 1.035", "O 0.922 2.579 -0.064", "O 1.515 1.594 2.822", "O 0.392 -0.318 -0.938", "Hf -1.273 -1.862 -1.243", "O 0.642 -1.158 1.926", "F -0.632 -1.838 -3.147", "F -2.427 -3.451 -1.553", "O -2.475 -0.780 0.080", "O -2.641 -0.336 -1.347", "O -0.177 -2.844 0.235", "O 2.941 0.311 0.514", "O -0.082 1.686 -2.210", "H -1.704 0.308 0.749", "H 0.273 2.261 -1.431", "H 0.912 1.995 3.463", "H -1.043 1.826 -2.262", "H 1.698 3.152 -0.160", "H 1.215 -0.682 -1.308", "H -0.475 -3.690 0.601", "H -1.485 1.897 0.955", "H 3.436 -0.089 -0.211", "H 0.302 -1.900 1.284", "H 0.070 -1.169 2.709", "H 0.102 0.649 -1.688"], "intermediate 4": ["O -0.920 1.408 1.454", "Hf 1.297 1.211 1.355", "O 1.361 2.920 0.353", "O 1.811 1.780 3.185", "O 0.434 0.256 -0.954", "Hf -1.185 -1.471 -1.197", "O 0.680 -0.785 2.094", "F -2.487 -2.917 -1.586", "F 0.374 -2.264 -2.248", "O -2.198 -0.449 0.350", "O -2.503 0.106 -0.994", "O -1.431 -0.668 -3.341", "O 2.972 0.392 0.602", "O -0.284 -2.406 0.458", "H -1.475 0.634 1.015", "H 0.770 3.530 -0.104", "H 1.917 2.685 3.508", "H -2.265 -0.257 -3.622", "H 0.377 -3.076 0.231", "H 1.275 0.009 -1.380", "H -1.118 -1.208 -4.085", "H -1.294 2.245 1.140", "H 3.362 -0.447 0.882", "H 0.281 -1.491 1.421", "H 0.111 -0.797 2.880", "H 0.137 1.060 -1.418"], "saddle 6": ["O -0.292 -1.333 1.776", "Hf -1.235 0.691 1.802", "O -1.180 0.627 3.796", "O -1.644 2.623 1.455", "O -0.952 0.202 -0.483", "Hf 1.442 -0.817 -1.804", "O 0.912 1.273 1.487", "F 3.143 -1.389 -2.623", "F 0.576 0.848 -2.576", "O 1.235 -2.023 -0.117", "O 0.423 -2.508 -1.267", "O 2.382 0.442 -0.420", "O -3.100 -0.003 1.528", "O 0.615 -1.473 -3.881", "H 0.329 -1.628 1.000", "H -1.363 1.341 4.421", "H -1.012 3.342 1.322", "H 1.109 2.217 1.582", "H -1.680 -0.316 -0.867", "H -0.788 0.935 -1.107", "H -0.153 -0.985 -4.221", "H 0.076 -1.687 2.600", "H -3.567 -0.118 0.690", "H 2.799 1.232 -0.795", "H 1.507 0.924 0.717", "H 0.419 -2.415 -4.014"], "intermediate 5": ["O -0.323 -3.398 -0.774", "Hf 0.118 -1.295 0.189", "O 1.401 -2.386 1.322", "O 1.292 -0.830 -1.439", "O 0.358 0.512 0.927", "Hf -0.110 2.372 0.316", "O -1.386 -1.983 1.819", "F -0.307 3.257 2.113", "F -0.188 4.102 -0.754", "O -2.180 2.115 0.411", "O -1.806 1.622 -0.928", "O 1.122 1.767 -1.513", "O -1.707 -0.892 -0.755", "O 2.055 3.047 0.829", "H 0.406 -4.036 -0.846", "H 1.263 -3.264 1.699", "H 1.308 -1.370 -2.241", "H -1.051 -2.121 2.720", "H 2.776 2.605 0.350", "H -2.524 -1.399 -0.659", "H 0.837 2.115 -2.371", "H -0.802 -3.438 -1.618", "H -1.861 0.582 -0.861", "H 1.218 0.763 -1.610", "H -2.218 -1.491 1.908", "H 2.310 3.045 1.766"], "intermediate 6": ["O -0.490 -3.671 -0.201", "Hf 0.735 -1.707 0.076", "O 1.636 -2.518 1.687", "O 1.938 -2.420 -1.366", "O 1.302 0.175 0.157", "Hf 0.423 1.956 0.338", "O -1.034 -1.283 1.459", "F 2.042 3.175 0.092", "F 0.782 2.171 2.324", "O -1.462 1.219 1.015", "O -1.441 1.345 -0.464", "O 0.620 2.263 -1.962", "O -0.879 -0.987 -1.336", "O -0.634 4.050 0.300", "H -0.677 -3.963 -1.108", "H 1.467 -2.272 2.606", "H 2.070 -3.344 -1.619", "H -0.871 -1.427 2.404", "H -1.575 4.080 0.536", "H -1.204 -0.055 -1.041", "H 0.220 1.592 -2.539", "H -1.331 -3.744 0.281", "H -1.662 -1.547 -1.453", "H 1.518 2.413 -2.300", "H -1.281 -0.292 1.348", "H -0.215 4.792 0.766"], "saddle 7": ["O -1.488 1.735 1.545", "Hf 0.754 1.527 0.952", "O 0.166 2.663 -0.646", "O 1.016 2.229 2.834", "O 0.191 -0.354 0.582", "Hf -1.236 -1.217 -0.701", "O -1.076 0.715 -1.970", "F -2.380 -1.786 -2.257", "F -2.744 -0.134 0.177", "O -0.579 -3.149 -0.111", "O -1.806 -2.703 0.602", "O 0.526 -1.583 -2.134", "O 2.700 1.399 0.503", "O 1.140 -2.412 1.482", "H -2.082 1.109 1.059", "H 0.820 3.133 -1.183", "H 1.882 2.522 3.150", "H -1.899 1.023 -2.380", "H 0.453 -2.918 0.810", "H 0.838 -1.392 1.161", "H 0.926 -0.798 -2.542", "H -0.641 1.520 -1.558", "H 3.121 0.962 -0.249", "H 1.261 -2.125 -1.803", "H -1.907 2.609 1.513", "H 2.044 -2.578 1.167"], "saddle 8": ["O -2.017 -1.910 2.107", "Hf -1.166 -0.604 0.837", "O -3.279 0.370 0.714", "O -1.534 -1.471 -1.019", "O 0.712 -1.263 0.787", "Hf 2.318 -0.824 -0.264", "O 0.882 -1.194 -2.036", "F 3.147 -2.459 -1.015", "F 3.735 -0.784 1.131", "O 1.467 2.455 0.260", "O 1.783 1.417 1.222", "O 2.775 0.890 -1.304", "O -0.604 0.892 2.177", "O -0.849 1.218 -0.592", "H -2.583 -2.652 1.857", "H -3.356 1.287 0.405", "H -2.238 -1.171 -1.610", "H -0.075 -1.367 -1.756", "H 1.986 2.079 -0.520", "H -0.702 0.971 -1.518", "H 2.662 0.933 -2.264", "H 1.118 -1.858 -2.701", "H -1.116 1.704 2.292", "H 0.879 1.251 1.659", "H -3.857 0.293 1.491", "H -0.089 1.798 -0.339"], "saddle 9": ["O -2.181 2.118 1.306", "Hf -0.808 0.688 0.952", "O 1.036 -0.411 1.187", "O -2.031 -0.948 0.773", "O -0.509 0.767 -0.984", "Hf 0.141 -0.459 -2.445", "O -1.356 -1.882 -1.538", "F -1.020 0.350 -3.860", "F 0.486 -2.093 -3.604", "O 2.934 -1.233 -1.193", "O 1.524 -1.443 -0.933", "O 1.894 0.467 -2.951", "O 0.680 2.372 1.475", "O -0.813 0.335 3.261", "H -2.191 2.852 1.932", "H 1.247 -0.956 1.958", "H -2.334 -1.490 1.515", "H -1.253 -2.844 -1.598", "H 2.883 -0.502 -1.866", "H -1.652 0.466 3.732", "H 2.026 1.411 -2.783", "H -1.683 -1.650 -0.605", "H 0.460 3.284 1.223", "H 1.328 -0.960 0.175", "H 1.616 2.241 1.253", "H -0.424 -0.479 3.621"], "saddle 10": ["O 2.341 0.220 0.488", "Hf 0.752 -0.135 -1.172", "O -0.509 -0.283 -2.739", "O 1.862 -1.756 -1.635", "O -0.501 -0.849 0.248", "Hf -0.906 -0.334 2.215", "O 2.332 0.970 -2.485", "F -0.033 -1.953 2.966", "F -1.663 0.180 4.017", "O 0.671 1.051 2.410", "O -0.435 1.781 1.745", "O -2.915 -0.500 1.613", "O 0.327 1.855 -0.620", "O -2.703 -1.594 -0.537", "H 1.846 0.581 1.276", "H -1.269 0.299 -2.875", "H 2.816 -1.906 -1.636", "H 3.154 0.494 -2.689", "H -1.656 -1.327 -0.348", "H 0.935 2.592 -0.773", "H -3.045 -1.125 0.378", "H 2.804 -0.575 0.796", "H -0.109 1.884 0.730", "H -3.675 -0.393 2.201", "H 2.591 1.884 -2.284", "H -3.012 -1.062 -1.290"]}, "run_times": ["search by a learned potential (OrbMol-v2) plus a model of solvation (26 atoms): 645 s on 32 vCPUs (AMD EPYC).", "convergence of saddles, with the descents to their ends, by B3LYP-D4 in C-PCM water, in PySCF, 26 runs (26 atoms): 521 to 1,616 s each on 16 vCPUs (AMD EPYC, Intel Xeon).", "relaxation of the lowest candidates by B3LYP-D4 in C-PCM water, in PySCF, 17 runs (26 atoms): 102 to 1,105 s each on 16 vCPUs (AMD EPYC, Intel Xeon).", "search by a learned potential (OrbMol-v2) plus a model of solvation, 5 runs (13 to 26 atoms): 121 to 3,135 s each on 16 vCPUs (AMD EPYC).", "vibrations by B3LYP-D4 in C-PCM water, in PySCF, 20 runs (26 atoms): 770 to 1,607 s each on 32 vCPUs (AMD EPYC, Intel Xeon).", "def2-TZVPD single points in PySCF, in four functionals in SMD water, and in ωB97M-V also in C-PCM and a vacuum, 36 runs (26 atoms): 626 to 1,443 s each on 8 vCPUs (AMD EPYC, Intel Xeon).", "relaxation of the lowest candidates by B3LYP-D4 in C-PCM water, in PySCF (13 atoms): 387 s on 8 vCPUs (AMD EPYC).", "vibrations by B3LYP-D4 in C-PCM water, in PySCF (13 atoms): 261 s on 16 vCPUs (AMD EPYC).", "relaxation of the lowest candidates by B3LYP-D4 in C-PCM water, in PySCF, 4 runs (4 to 13 atoms): 19 to 189 s each on 4 vCPUs (AMD EPYC, Intel Xeon).", "vibrations by B3LYP-D4 in C-PCM water, in PySCF, 4 runs (4 to 13 atoms): 13 to 184 s each on 4 vCPUs (AMD EPYC, Intel Xeon).", "search by a learned potential (OrbMol-v2) plus a model of solvation, 3 runs (4 to 9 atoms): 60 to 290 s each on 4 vCPUs (AMD EPYC).", "def2-TZVPD single points in PySCF, in four functionals in SMD water, and in ωB97M-V also in C-PCM and a vacuum, 5 runs (4 to 13 atoms): 22 to 472 s each on 4 vCPUs (AMD EPYC, Intel Xeon)."]}